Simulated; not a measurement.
{"film": "amorphous Ga–Zn oxide (Ga:Zn = 1:2)", "defect": "an oxygen vacancy", "method": "Plane-wave PAW DFT in VASP 6.6.1, with the potentials In_d, Ga_d_GW, Zn, O and H, at 450 eV, in a periodic amorphous cell of about 72 metal atoms, made self-consistent at the one k-point (¼, ¼, ¼). Each run begins with a rough one in PBEsol, which in a charged cell gives a BRMIX warning, as it starts from neutral atoms. Every run is a single point at a structure that r²SCAN relaxed in our DFT code, in a cell that a learned potential had quenched. A defect's structure is a minimum from a search about one site. It needn't be the lowest there, nor its charge the stable one. The cell has one defect for about 100 O, and a uniform background cancels any charge. Its O are matched to the perfect film's by the least movement, which also names any vacant site, and a distance from the defect is from the nearest of that site and its H. The O K edge is the absorption of X-rays by one O's 1s electron, in the dipole approximation, as the mean of three polarisations. The cell is made self-consistent, without spin, with a whole 1s electron or half of one taken from that O and from the cell, in the meta-GGA r²SCAN or LAK. With that density held, the empty levels are found at four special k-points. A line's energy is its level, plus the cost in total energy of the whole hole in the same functional, plus one constant for each method, which puts crystalline ZnO's highest peak at 537.6 eV, the median of seven published spectra, which span 1.1 eV. Lines are Gaussians, 1 eV wide at half height, and there are no vibrations or excitations of a second electron. Everything is for 528 to 548 eV. The edge is where the cross-section first reaches 0.25 Mb, the mean energy is weighted by it, and a peak is a maximum that stands out by 3% of the highest. An initial-state shift is the depth of r²SCAN's 1s level with no hole, less the mean in the perfect cell. For that, the levels of the half of the atoms that lie furthest from the defect are aligned with the perfect cell's. The O is the hydroxyl's, or at a vacancy the one within 4 Å whose level the vacancy changes most, up or down. It's compared with the O at the same site of the perfect film. A film's spectrum would be the mean over all its O. The initial-state shifts aren't corrected for the charged defect's periodic images or background. In, Ga and Zn count as bonded to O within 2.65, 2.35 and 2.5 Å, and to H within 2.45, 2.2 and 2.25, and H to O within 1.3.", "film's_making": "The film is modelled by 7 cubic, periodic and stoichiometric cells of 156 atoms, with no surface and no hydrogen of their own. A learned potential cooled each from a melt, at 30 K/ps from 1,900 to 700 K, at no pressure. Most compositions were cooled more slowly, but those like this one then tend to crystallise. 1 more of this film's cells was dropped for beginning to crystallise. r²SCAN relaxed the cells to zero pressure, though a cube keeps a shear stress of about 1 GPa, and aged them: it put a vacancy (neutral, and +2) or a proton at each O, or a hydride beside each metal atom, relaxed, undid that and relaxed again, and kept any form that was over 0.04 eV lower with no O–O or metal–metal bond. A wider search can still find lower ones. A sputtered or ALD film isn't made so, and its structure may differ.", "known_errors": "At three sites in r²SCAN with a whole hole, a 3×3×3 mesh in place of the four k-points changed the cross-section by 1% on average, and moved the edge and peaks by at most 0.1 eV, though a faint peak can come or go. No larger cell was tried, and no second code has repeated a spectrum.", "lab_check": "Six measured peaks of crystalline β-Ga₂O₃, In₂O₃ and Mg(OH)₂ were compared with our nearest ones. On the scale that we had fixed beforehand, from the highest peaks of ZnO and MgO, r²SCAN's with a whole hole were 1.0 eV off on average, or 30% of the peaks' spacing, which misses our bar of 15%. That matched different peaks of MgO, so after seeing the spectra we set the scale here on ZnO alone. On it the miss is 0.5 eV (15%) with a whole hole in either functional, which is no fresh test. Half a hole does as well on the oxides, but gives no separate first peak in the hydroxide. The heights weren't checked, and we found no measured spectrum of a film like these or of a defect.", "series": "O K edges: oxygen vacancies in amorphous Ga–Zn oxide (Ga:Zn = 1:2)", "cell": {"name": "cell 1, site 117", "atoms_with_no_defect": "Ga24 Zn48 O84", "side_Å": 12.56, "film's_density_g/cm³": 5.14}, "charge": "+2", "metals_about_the_vacant_site_in_the_perfect_film": "Ga2Zn2", "atoms_within_4_Å_of_the_defect_or_described_below,_by_their_numbers_in_this_cell,_xyz_in_Å": "the vacant site: 0.00 0.00 0.00; O 122: 0.71 0.22 -1.70; Zn 59: 0.84 1.80 -0.75; O 131: 1.66 -1.77 0.42; Ga 15: 1.95 -0.98 -1.24; O 103: -0.99 -2.19 -0.92; Ga 12: -0.04 -2.53 0.58; Ga 3: -0.88 -0.12 2.49; Zn 30: -2.19 -0.79 -1.42; O 93: -2.09 0.91 1.58; O 128: -0.99 2.54 -0.79; O 114: -0.93 -1.86 1.99; O 146: 0.76 0.58 2.86; Zn 32: -1.48 2.62 1.11; Zn 33: -0.13 0.06 -3.46; O 133: -1.95 0.47 -2.90; O 86: 2.06 2.96 -0.05; O 116: 3.63 -0.19 -1.10; Zn 67: -2.57 2.30 -1.91", "O": "atom 86", "is": "the most changed O within 4 Å", "neighbours_(and_how_many_O_each_metal_has)": "Zn at 1.82 Å (3 O), Zn at 1.93 Å (4 O), Zn at 1.95 Å (5 O)", "from_the_defect_Å": 3.61, "in_the_perfect_film": "Zn at 1.93 Å (4 O), Zn at 2.01 Å (4 O), Zn at 2.03 Å (4 O), Zn at 2.27 Å (4 O)", "moved_from_there_Å": 0.4, "initial-state_shift_in_r²SCAN_eV": -0.73, "of_which_the_change_from_the_perfect_film_eV": -0.38, "absorption_in_the_perfect_film": {"cross-section_in_Mb_at_every_0.5_eV_from_528_eV": {"r²SCAN, whole hole": "0.00 0.00 0.00 0.00 0.00 0.02 0.06 0.18 0.40 0.65 0.86 1.03 1.06 0.99 0.88 0.80 0.79 0.83 0.88 0.84 0.73 0.62 0.58 0.51 0.40 0.34 0.32 0.30 0.29 0.28 0.28 0.30 0.30 0.31 0.31 0.30 0.31 0.37 0.42 0.46 0.48", "r²SCAN, half a hole": "0.00 0.00 0.00 0.00 0.02 0.05 0.13 0.25 0.40 0.57 0.80 0.97 1.05 1.06 0.96 0.88 0.88 1.00 1.15 1.13 0.99 0.93 0.84 0.66 0.53 0.47 0.44 0.40 0.36 0.35 0.35 0.34 0.35 0.36 0.34 0.33 0.37 0.42 0.47 0.51 0.51", "LAK, whole hole": "0.00 0.00 0.00 0.00 0.00 0.02 0.08 0.22 0.44 0.66 0.88 1.04 1.07 0.95 0.80 0.73 0.74 0.80 0.85 0.81 0.70 0.61 0.57 0.49 0.39 0.34 0.32 0.30 0.29 0.27 0.28 0.29 0.28 0.30 0.31 0.30 0.32 0.37 0.42 0.46 0.47"}, "peaks_in_eV_(and_Mb)": {"r²SCAN, whole hole": "533.8 (1.06), 537.0 (0.88)", "r²SCAN, half a hole": "534.3 (1.08), 537.2 (1.17)", "LAK, whole hole": "533.8 (1.08), 537.0 (0.85)"}, "edge_eV": {"r²SCAN, whole hole": 531.68, "r²SCAN, half a hole": 531.5, "LAK, whole hole": 531.58}, "mean_energy_eV": {"r²SCAN, whole hole": 538.13, "r²SCAN, half a hole": 538.31, "LAK, whole hole": 538.09}}, "absorption_with_the_defect": {"cross-section_in_Mb_at_every_0.5_eV_from_528_eV": {"r²SCAN, whole hole": "0.00 0.00 0.00 0.00 0.01 0.04 0.12 0.27 0.48 0.67 0.89 0.93 0.81 0.72 0.66 0.64 0.68 0.75 0.72 0.62 0.58 0.56 0.51 0.51 0.52 0.49 0.49 0.51 0.48 0.46 0.43 0.41 0.37 0.34 0.38 0.43 0.44 0.44 0.45 0.43 0.42", "r²SCAN, half a hole": "0.00 0.00 0.00 0.01 0.03 0.07 0.17 0.31 0.45 0.65 0.89 0.94 0.87 0.80 0.73 0.72 0.80 0.87 0.85 0.76 0.72 0.68 0.66 0.65 0.61 0.57 0.59 0.61 0.62 0.58 0.54 0.48 0.41 0.42 0.46 0.46 0.48 0.52 0.50 0.48 0.45", "LAK, whole hole": "0.00 0.00 0.00 0.00 0.02 0.07 0.17 0.34 0.54 0.74 0.88 0.82 0.75 0.70 0.64 0.62 0.65 0.70 0.65 0.58 0.57 0.54 0.51 0.52 0.52 0.48 0.47 0.48 0.46 0.44 0.41 0.39 0.36 0.34 0.38 0.43 0.44 0.45 0.43 0.41 0.40"}, "peaks_in_eV_(and_Mb)": {"r²SCAN, whole hole": "533.3 (0.95), 536.6 (0.75), 546.9 (0.45)", "r²SCAN, half a hole": "533.3 (0.95), 536.6 (0.88), 541.9 (0.62), 546.6 (0.52)", "LAK, whole hole": "533.0 (0.88), 536.5 (0.70), 546.3 (0.45)"}, "edge_eV": {"r²SCAN, whole hole": 531.44, "r²SCAN, half a hole": 531.29, "LAK, whole hole": 531.27}, "mean_energy_eV": {"r²SCAN, whole hole": 538.68, "r²SCAN, half a hole": 538.82, "LAK, whole hole": 538.59}}, "change_from_the_perfect_film_eV": {"edge": {"r²SCAN, whole hole": -0.24, "r²SCAN, half a hole": -0.21, "LAK, whole hole": -0.31}, "mean energy": {"r²SCAN, whole hole": 0.55, "r²SCAN, half a hole": 0.51, "LAK, whole hole": 0.5}}, "run_times": ["r²SCAN ground state, with core levels and field gradients, in VASP, 2 runs (155 to 156 atoms): 338 to 458 s each on 16 vCPUs (AMD EPYC, Intel Xeon).", "r²SCAN single point with a core hole, and its absorption at that density, in VASP, 2 runs (155 to 156 atoms): 1,215 to 1,326 s each on 16 vCPUs (Intel Xeon).", "r²SCAN single point with half a core hole, and its absorption at that density, in VASP, 2 runs (155 to 156 atoms): 1,224 to 2,177 s each on 16 vCPUs (AMD EPYC).", "LAK single point with a core hole, and its absorption at that density, in VASP, 2 runs (155 to 156 atoms): 1,580 to 1,699 s each on 16 vCPUs (Intel Xeon).", "LAK ground state, with core levels and field gradients, in VASP, 2 runs (155 to 156 atoms): 584 to 1,001 s each on 16 vCPUs (AMD EPYC, Intel Xeon)."]}